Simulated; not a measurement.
{"material": "amorphous Si₆₇Al₃₃ oxynitride with 38% N", "nominal_atomic_percent": {"Al": 12.98, "N": 23.05, "O": 37.61, "Si": 26.36}, "how_its_cells_were_made": "The learned potential PET-MAD-S 1.6 cooled 6 melts of about 100 atoms (starting temperature 3600 to 4400 K) at 80 to 96 K/ps, with its pressure corrected to DFT's, to 45% of their starting temperature, and then to 300 K in a few ps. VASP, in r²SCAN+rVV10 without spin, then relaxed each glass's atoms and volume at 0 K. Springs kept the hot anions from pairing. So fast a quench leaves more disorder than a real glass has, and the composition may really crystallise or unmix.", "cells": 6, "density": {"method": "The volume that VASP's r²SCAN+rVV10 gave after the learned potential's quench.", "known_error": "It was 4% from the measured density (root mean square) in 45 oxide glasses and dense films.", "g_per_cm3": 2.82}, "thermal_conductivity": {"method": "Calculated by the harmonic theory of Allen and Feldman, in r²SCAN+rVV10 without spin, by our plane-wave PAW DFT code. That relaxed each cell's atoms again at its volume, to 0.003 eV/Å, and found its force constants by perturbation theory, at 500 eV and Γ. They were interpolated to 4×4×4 wavevectors, with the long-ranged forces of the Born charges. A mode's diffusivity sums its couplings to the others by the heat flux, and we gave that sum's delta function a Gaussian's standard deviation of 1.6 to 1.7 meV, which is four spacings of the lower half of the modes. The modes have Bose–Einstein statistics, and the structure is frozen at every temperature. Anharmonicity, the long free paths of sound waves, any electrons' heat and a film's interfaces are left out.", "known_error": "It usually reads low, and it failed its check on films. For about 55 bulk oxide glasses at room temperature, it gave a median 0.8 of the measured value, and 0.65 to 1.1 for eight in ten. About a quarter of those were measured as diffusivities, which we multiplied by our own heat capacities. For 19 oxide and nitride films the median was 0.8 too, but that range was 0.5 to 1.6, and it predicted the changes between one laboratory's films no better than assuming none. In–Zn and In–Ga–Zn oxides read 0.45 to 0.75, and no oxide of Hf or Zr could be checked. Other temperatures are nearly unchecked, and the cold values can be much lower still, as Si₃N₄'s was at 100 K.", "numerical_tests": "In tests on three to fourteen oxide cells each, other k-points, a higher cutoff or HSE06 moved the value at 300 K by under 2%. Twice the atoms moved Al₂O₃'s by 2%, and SiO₂'s by −1 ± 8%. VASP's force constants, with our own sum, agreed within 3% in two cells.", "cautions": ["Some of these results are doubtful; see the notes after them."], "at_300_k_w_per_m_k": 1.2, "its_standard_error_over_the_cells": 0.02, "by_cell_at_300_k_w_per_m_k": {"1": 1.15, "2": 1.15, "3": 1.27, "4": 1.19, "5": 1.26, "6": 1.17}, "thermal_diffusivity_at_300_k_mm2_per_s": 0.582, "by_temperature_w_per_m_k": {"100 K": 0.485, "150 K": 0.747, "200 K": 0.943, "250 K": 1.09, "300 K": 1.2, "400 K": 1.35, "500 K": 1.44, "600 K": 1.49}, "notes_on_the_results": {"cautions": ["In cell 4, some interpolated modes away from Γ are imaginary, and are left out.", "In cells 4, 5 and 6, halving or doubling the Gaussian changes the value at 100 K by 10 to 16%."]}}, "minimum_thermal_conductivity": {"method": "Cahill and Pohl's formula, for comparison, with the speeds of sound from Voigt's averages of VASP's r²SCAN+rVV10 elastic constants. For those a learned potential proposed how the ions follow a strain.", "known_error": "For about 75 oxides and nitrides, the value at 300 K was a median 1.0 times the measured one, and 0.7 to 1.6 for eight in ten. Such cells' Young's moduli average about a fifth under the measured ones, so the speeds are probably a tenth low.", "longitudinal_and_transverse_speeds_km_per_s": [8.24, 4.69], "at_300_k_w_per_m_k": 1.4, "at_high_temperature_w_per_m_k": 1.9}, "thermodynamics": {"method": "Our harmonic sums over the same r²SCAN+rVV10 modes of our DFT code, at constant volume.", "known_error": "They weren't checked against measurements. They leave out anharmonicity, expansion, the glass transition and the configurational entropy.", "heat_capacity_j_per_g_k": {"100 K": 0.21, "150 K": 0.368, "200 K": 0.51, "250 K": 0.63, "300 K": 0.731, "400 K": 0.88, "500 K": 0.977, "600 K": 1.04}, "vibrational_entropy_at_300_k_j_per_k_and_mole_of_atoms": 12.1, "zero_point_energy_mev_per_atom": 103.0}, "vibrations": {"method": "Our sums over the same harmonic r²SCAN+rVV10 modes and Allen–Feldman diffusivities of our DFT code, with the cells pooled. A participation ratio is 1 where all atoms share a mode's energy equally.", "known_error": "They weren't checked against measurements. In four cells of various glasses, VASP's wavenumbers agreed within about 5 cm⁻¹ (root mean square). So small a cell describes the lowest band poorly, and overstates a localised mode's participation ratio.", "columns": ["per cent of the modes", "their mean diffusivity in mm²/s", "per cent of the conductivity at 300 K", "their mean participation ratio at Γ", "per cent of the infrared intensity at Γ, by the Born charges of every cell"], "by_wavenumber_per_cm": {"0 to 100": [2.2, 1.537, 9.5, 0.32, 0.2], "100 to 200": [9.8, 0.828, 22.7, 0.47, 0.7], "200 to 300": [13.1, 0.687, 23.3, 0.46, 1.9], "300 to 400": [13.6, 0.585, 18.4, 0.49, 5.0], "400 to 500": [11.5, 0.46, 10.6, 0.46, 8.4], "500 to 600": [8.6, 0.412, 6.0, 0.41, 6.3], "600 to 700": [8.3, 0.348, 4.0, 0.36, 8.3], "700 to 800": [8.4, 0.241, 2.2, 0.3, 13.8], "800 to 900": [6.7, 0.213, 1.2, 0.21, 15.9], "900 to 1000": [6.4, 0.2, 0.8, 0.16, 16.9], "1000 to 1100": [6.8, 0.231, 0.8, 0.17, 15.1], "1100 to 1200": [3.8, 0.249, 0.4, 0.11, 6.0], "1200 to 1300": [0.8, 0.116, 0.0, 0.04, 1.4], "1300 to 1400": [0.1, 0.03, 0.0, 0.02, 0.1]}}, "dielectric_response": {"method": "Perturbation theory in r²SCAN+rVV10 by our DFT code, on a shifted 2×2×2 mesh, with the ions' part from the harmonic modes at Γ. One soft mode can dominate that part in a cell, so these are medians over every cell.", "known_error": "These weren't themselves checked against measurements. In 356 oxide cells both constants were a median 2% above those of a method in VASP, whose static constant erred by about 25% against measured oxides. That one was 1.6 to 1.8 times too high for five of nine films with much La or Zr, and only 0.4 to 0.6 of the four highest measured constants, those of Nb₂O₅, SrTa₂O₆, LaLuO₃ and a bismuth borate.", "electronic_dielectric_constant": 3.05, "static_dielectric_constant": 6.89, "mean_born_charges_e": {"Al": 2.76, "N": -2.18, "O": -1.86, "Si": 3.2}}, "run_times": ["r²SCAN+rVV10 relaxation, perturbation theory with a field and Allen–Feldman sums in our DFT code, 6 runs (99 to 102 atoms): 302 to 394 s each on 16 vCPUs (AMD EPYC)."]}